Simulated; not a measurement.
{"material": "CoAl(110) on Mo₂C(111) (ζ-Fe₂N structure)", "family": "metal films on conducting carbides and nitrides", "design": {"metal": "CoAl(110)", "substrate": "Mo2C(111)"}, "interface": "CoAl(110) on Mo₂C(111) (ζ-Fe₂N structure)", "metal_structure": "caesium chloride", "model": "A clean film on a clean face, at 0 K. It is strained to a common cell with at least six of its atoms to a layer, and never to a smaller one or a multiple of that, even where the two lattices match, so it usually meets the face at many different sites. The work of adhesion is the work to part them, or twice the metal's surface energy if that is less. The contact angle follows from it by the Young–Dupré equation.", "method": "r²SCAN+rVV10 with PAW at 450 eV, in the DFT code. The learned potential PET-MAD searched for the face's reconstruction and the film's placing, and DFT relaxed the lowest that it found, with the ceramic's lower half held and the film's outer layers rigid. There is no dipole correction. Each material's crystal and surface energy, and an insulator's band edges, were calculated once beforehand, and aren't among this design's timed runs.", "check_against_measurements": {"summary": "The work of adhesion was compared with published wetting, mostly read at second hand (Samsonov 1980, Xiao 1996, Nicholas 1998, Frage 2002, and others). Nearly all is of liquid drops, whose works were divided by 0.78, the median ratio of the liquids' measured tensions to the calculated surface energies. Only six pairs on these crystals were scored, too few for a verdict. Changes between Ag, Cu, Co and Ni on TiN were 0.89 J/m² off, against 1.68 for predicting none. The one change of substrate was 2.7 J/m² off, against a single doubtful angle for Co on ZrN, so the least change is supported only for a change of metal. On TiN and TiC, Ag, Cu, Co and Sn came out 0.5 to 1.2 J/m² too high. Pairs that reacted in the laboratory or were disputed were left out, though some are allowed here, such as Co on TiC. The angle was not scored, and the height is unchecked. Those six are all on the rock salt structure. Two that were found later, Cu on Mo₂C and Ag on Ti₂SnC, were missed by 0.1 and 0.2 J/m². The second was calculated to wet fully, so its value is just twice silver's surface energy. The other structures are unchecked, as are films of Sb, Bi and compounds.", "properties": {"work of adhesion": {"bar": "missed, with an error in a change of 1.30 J/m² where at most 0.45 was allowed, on 4 independent changes where 8 were needed", "least_change_taken_as_resolved": "1.5 J/m²"}}}, "warnings": ["The film is perfectly ordered, and none of its elements is let gather at a face. Its contact angle is only formal."], "caution": "Some of these results are doubtful; see the notes after them.", "work_of_adhesion_J_per_m2": 3.3, "work_to_part_J_per_m2": 3.3, "work_to_part_before_sides_relax_J_per_m2": 4.35, "work_to_part_by_PET_MAD_J_per_m2": 2.67, "given_back_as_sides_relax_J_per_m2": {"film": 0.77, "ceramic": 0.28}, "contact_angle_degrees": 77, "metal_surface_energy_J_per_m2": 2.67, "ceramic_surface_energy_mean_of_both_faces_J_per_m2": 3.09, "first_layer_above_highest_ceramic_atom_angstrom": 1.7, "first_layer_to_nearest_ceramic_atom": {"Al–Mo": {"least_angstrom": 2.52, "mean_angstrom": 2.7, "film_atoms": 9, "film_atoms_near_the_least": 7, "near_means_within_angstrom": 0.35}, "Al–C": {"least_angstrom": 2.82, "mean_angstrom": 3.21, "film_atoms": 9, "film_atoms_near_the_least": 3, "near_means_within_angstrom": 0.35}, "Co–Mo": {"least_angstrom": 2.19, "mean_angstrom": 2.64, "film_atoms": 9, "film_atoms_near_the_least": 3, "near_means_within_angstrom": 0.35}, "Co–C": {"least_angstrom": 1.91, "mean_angstrom": 2.81, "film_atoms": 9, "film_atoms_near_the_least": 3, "near_means_within_angstrom": 0.35}}, "in_the_top_angstrom_of_a_cell_of_the_bare_face": "3 Mo and 2 C", "area_angstrom2": 98.0, "film_principal_strains": [0.0248, -0.0541], "angle_as_laid_between_film_shortest_in_plane_bond_and_face_shortest_repeat_degrees": 18.6, "k_mesh": [4, 2, 1], "crystals": ["Mo₂C is indexed in Pbcn, with a = 4.718 Å, b = 6.040 Å, c = 5.197 Å, as DFT relaxed it. It started from the Materials Project's entry mp-1552, which PET-MAD relaxed first.", "CoAl is indexed in Pm-3m, with a = 2.818 Å, as DFT relaxed it. It started from the Materials Project's entry mp-284, which PET-MAD relaxed first."], "structure_relaxed_by_PET_MAD": {"cell_angstrom": [[7.02, 0.0, 0.0], [0.677, 13.955, 0.0], [0.0, 0.0, 27.158]], "elements": ["Mo", "Mo", "Mo", "Mo", "Mo", "Mo", "C", "C", "C", "C", "Mo", "Mo", "Mo", "Mo", "C", "C", "C", "C", "Mo", "Mo", "Mo", "Mo", "Mo", "Mo", "Mo", "Mo", "Mo", "Mo", "Mo", "Mo", "C", "C", "C", "C", "Mo", "Mo", "Mo", "Mo", "C", "C", "C", "C", "Mo", "Mo", "Mo", "Mo", "Mo", "Mo", "Mo", "Mo", "Mo", "Mo", "Mo", "Mo", "C", "C", "C", "C", "Mo", "Mo", "Mo", "Mo", "C", "C", "C", "C", "Mo", "Mo", "Mo", "Mo", "Mo", "Mo", "Al", "Al", "Al", "Al", "Al", "Al", "Al", "Al", "Al", "Co", "Co", "Co", "Co", "Co", "Co", "Co", "Co", "Co", "Al", "Al", "Al", "Al", "Al", "Al", "Al", "Al", "Al", "Co", "Co", "Co", "Co", "Co", "Co", "Co", "Co", "Co", "Al", "Al", "Al", "Al", "Al", "Al", "Al", "Al", "Al", "Co", "Co", "Co", "Co", "Co", "Co", "Co", "Co", "Co", "Al", "Al", "Al", "Al", "Al", "Al", "Al", "Al", "Al", "Co", "Co", "Co", "Co", "Co", "Co", "Co", "Co", "Co"], "positions_angstrom": [[2.748, 0.836, 5.5], [6.596, 7.814, 5.5], [5.554, 0.463, 6.064], [2.382, 7.441, 6.064], [4.606, 5.487, 6.278], [1.435, 12.465, 6.278], [4.188, 2.102, 6.064], [1.017, 9.079, 6.064], [2.575, 5.328, 6.086], [6.423, 12.306, 6.086], [0.549, 5.262, 6.608], [4.397, 12.239, 6.608], [2.688, 3.382, 6.91], [6.536, 10.36, 6.91], [0.608, 3.217, 6.891], [4.456, 10.195, 6.891], [6.092, 6.743, 7.039], [2.92, 13.72, 7.039], [5.583, 3.144, 7.264], [2.412, 10.121, 7.264], [0.728, 1.204, 7.472], [4.576, 8.181, 7.472], [3.727, 0.91, 8.03], [0.555, 7.887, 8.03], [2.688, 6.031, 8.271], [6.536, 13.009, 8.271], [5.586, 5.739, 8.809], [2.415, 12.717, 8.809], [0.778, 3.809, 9.06], [4.626, 10.786, 9.06], [0.285, 0.193, 9.286], [4.134, 7.17, 9.286], [5.719, 3.682, 9.286], [2.548, 10.659, 9.286], [3.641, 3.549, 9.51], [7.489, 10.526, 9.51], [5.884, 1.654, 9.879], [2.719, 8.639, 9.901], [3.796, 1.514, 10.041], [0.642, 8.496, 10.094], [2.218, 4.983, 10.084], [6.076, 11.972, 10.058], [1.713, 1.375, 10.266], [5.58, 8.337, 10.299], [0.781, 6.435, 10.544], [4.628, 13.414, 10.504], [3.657, 6.16, 11.086], [7.504, 13.135, 11.096], [5.816, 4.346, 11.27], [2.677, 11.279, 11.298], [1.765, 3.932, 11.87], [5.684, 10.901, 11.82], [3.872, 1.971, 12.078], [0.806, 8.966, 12.142], [7.322, 5.429, 12.283], [4.181, 12.455, 12.232], [1.826, 1.884, 12.34], [5.774, 8.881, 12.368], [6.792, 1.74, 12.54], [3.7, 8.731, 12.592], [5.869, 6.876, 12.884], [2.637, 13.836, 12.865], [3.84, 6.803, 13.382], [7.656, 13.72, 13.422], [5.23, 3.166, 13.008], [2.207, 10.076, 13.231], [1.742, 6.569, 13.28], [5.625, 13.609, 13.223], [3.859, 4.707, 13.437], [0.842, 11.602, 13.438], [6.782, 4.191, 13.841], [3.83, 11.246, 13.771], [11.84, 9.298, 15.54], [7.156, 10.865, 15.772], [12.012, 14.07, 15.686], [9.596, 12.51, 15.642], [7.514, 15.584, 15.558], [12.385, 18.473, 15.829], [10.044, 17.062, 15.347], [7.713, 20.192, 15.558], [9.398, 7.759, 15.651], [7.129, 8.533, 15.526], [9.432, 10.105, 15.53], [7.301, 13.239, 15.511], [11.986, 11.713, 15.756], [9.769, 14.802, 15.71], [7.741, 17.855, 16.023], [12.387, 16.243, 14.616], [10.033, 19.348, 15.685], [12.31, 20.848, 15.33], [5.913, 7.767, 17.562], [8.32, 9.323, 17.631], [6.168, 12.456, 17.69], [10.731, 10.881, 17.632], [8.556, 14.001, 17.629], [6.368, 17.039, 17.735], [10.997, 15.57, 17.631], [8.904, 18.675, 17.755], [11.241, 20.193, 17.617], [6.006, 10.095, 17.679], [8.454, 11.666, 17.678], [6.279, 14.757, 17.668], [10.874, 13.224, 17.684], [8.722, 16.316, 17.692], [6.533, 19.401, 17.697], [11.121, 17.873, 17.748], [8.892, 20.968, 17.671], [10.634, 8.558, 17.615], [11.863, 9.335, 19.665], [7.259, 10.886, 19.665], [12.089, 13.987, 19.665], [9.674, 12.436, 19.665], [7.484, 15.538, 19.665], [12.314, 18.639, 19.665], [9.899, 17.088, 19.665], [7.71, 20.189, 19.665], [9.448, 7.785, 19.665], [7.146, 8.56, 19.665], [9.561, 10.111, 19.665], [7.372, 13.212, 19.665], [11.976, 11.661, 19.665], [9.787, 14.762, 19.665], [7.597, 17.863, 19.665], [12.202, 16.313, 19.665], [10.012, 19.414, 19.665], [12.427, 20.964, 19.665], [5.938, 7.785, 21.658], [8.353, 9.335, 21.658], [6.164, 12.436, 21.658], [10.768, 10.886, 21.658], [8.579, 13.987, 21.658], [6.39, 17.088, 21.658], [10.994, 15.538, 21.658], [8.805, 18.639, 21.658], [11.22, 20.189, 21.658], [6.051, 10.111, 21.658], [8.466, 11.661, 21.658], [6.277, 14.762, 21.658], [10.881, 13.212, 21.658], [8.692, 16.313, 21.658], [6.502, 19.414, 21.658], [11.107, 17.863, 21.658], [8.917, 20.965, 21.658], [10.656, 8.56, 21.658]]}, "structure_relaxed_by_DFT": {"cell_angstrom": [[7.02, 0.0, 0.0], [0.677, 13.955, 0.0], [0.0, 0.0, 27.158]], "elements": ["Mo", "Mo", "Mo", "Mo", "Mo", "Mo", "C", "C", "C", "C", "Mo", "Mo", "Mo", "Mo", "C", "C", "C", "C", "Mo", "Mo", "Mo", "Mo", "Mo", "Mo", "Mo", "Mo", "Mo", "Mo", "Mo", "Mo", "C", "C", "C", "C", "Mo", "Mo", "Mo", "Mo", "C", "C", "C", "C", "Mo", "Mo", "Mo", "Mo", "Mo", "Mo", "Mo", "Mo", "Mo", "Mo", "Mo", "Mo", "C", "C", "C", "C", "Mo", "Mo", "Mo", "Mo", "C", "C", "C", "C", "Mo", "Mo", "Mo", "Mo", "Mo", "Mo", "Al", "Al", "Al", "Al", "Al", "Al", "Al", "Al", "Al", "Co", "Co", "Co", "Co", "Co", "Co", "Co", "Co", "Co", "Al", "Al", "Al", "Al", "Al", "Al", "Al", "Al", "Al", "Co", "Co", "Co", "Co", "Co", "Co", "Co", "Co", "Co", "Al", "Al", "Al", "Al", "Al", "Al", "Al", "Al", "Al", "Co", "Co", "Co", "Co", "Co", "Co", "Co", "Co", "Co", "Al", "Al", "Al", "Al", "Al", "Al", "Al", "Al", "Al", "Co", "Co", "Co", "Co", "Co", "Co", "Co", "Co", "Co"], "positions_angstrom": [[2.748, 0.836, 5.5], [6.596, 7.814, 5.5], [5.554, 0.463, 6.064], [2.382, 7.441, 6.064], [4.606, 5.487, 6.278], [1.435, 12.465, 6.278], [4.188, 2.102, 6.064], [1.017, 9.079, 6.064], [2.575, 5.328, 6.086], [6.423, 12.306, 6.086], [0.549, 5.262, 6.608], [4.397, 12.239, 6.608], [2.688, 3.382, 6.91], [6.536, 10.36, 6.91], [0.608, 3.217, 6.891], [4.456, 10.195, 6.891], [6.092, 6.743, 7.039], [2.92, 13.72, 7.039], [5.583, 3.144, 7.264], [2.412, 10.121, 7.264], [0.728, 1.204, 7.472], [4.576, 8.181, 7.472], [3.727, 0.91, 8.03], [0.555, 7.887, 8.03], [2.688, 6.031, 8.271], [6.536, 13.009, 8.271], [5.586, 5.739, 8.809], [2.415, 12.717, 8.809], [0.778, 3.809, 9.06], [4.626, 10.786, 9.06], [0.285, 0.193, 9.286], [4.134, 7.17, 9.286], [5.719, 3.682, 9.286], [2.548, 10.659, 9.286], [3.641, 3.549, 9.51], [7.489, 10.526, 9.51], [5.89, 1.662, 9.877], [2.726, 8.644, 9.893], [3.8, 1.529, 10.055], [0.647, 8.51, 10.102], [2.216, 4.984, 10.091], [6.069, 11.97, 10.065], [1.7, 1.388, 10.285], [5.564, 8.361, 10.316], [0.755, 6.43, 10.507], [4.611, 13.418, 10.495], [3.663, 6.162, 11.095], [7.526, 13.123, 11.108], [5.798, 4.349, 11.259], [2.675, 11.307, 11.28], [1.754, 3.958, 11.859], [5.657, 10.934, 11.803], [3.863, 1.995, 12.094], [0.783, 8.983, 12.159], [7.303, 5.439, 12.247], [4.151, 12.478, 12.218], [1.82, 1.906, 12.356], [5.751, 8.908, 12.38], [6.783, 1.737, 12.493], [3.674, 8.748, 12.543], [5.874, 6.902, 12.92], [2.638, 13.874, 12.951], [3.808, 6.813, 13.345], [7.645, 13.724, 13.397], [5.256, 3.159, 13.029], [2.222, 10.111, 13.212], [1.683, 6.603, 13.279], [5.615, 13.65, 13.186], [3.859, 4.713, 13.425], [0.823, 11.582, 13.434], [6.773, 4.216, 13.835], [3.849, 11.266, 13.779], [11.85, 9.298, 15.497], [7.175, 10.856, 15.758], [12.026, 14.069, 15.66], [9.6, 12.494, 15.636], [7.548, 15.598, 15.496], [12.393, 18.494, 15.805], [10.039, 17.062, 15.347], [7.689, 20.2, 15.554], [9.385, 7.763, 15.632], [7.147, 8.533, 15.419], [9.426, 10.095, 15.478], [7.313, 13.235, 15.461], [12.016, 11.711, 15.71], [9.772, 14.775, 15.601], [7.746, 17.878, 15.983], [12.401, 16.265, 14.644], [10.024, 19.36, 15.623], [12.255, 20.862, 15.252], [5.918, 7.768, 17.516], [8.324, 9.32, 17.593], [6.183, 12.462, 17.657], [10.741, 10.88, 17.586], [8.574, 14.007, 17.578], [6.38, 17.038, 17.684], [11.003, 15.568, 17.568], [8.912, 18.673, 17.716], [11.244, 20.193, 17.574], [6.01, 10.09, 17.631], [8.462, 11.663, 17.635], [6.296, 14.76, 17.598], [10.889, 13.222, 17.637], [8.737, 16.315, 17.641], [6.539, 19.404, 17.673], [11.12, 17.871, 17.694], [8.899, 20.967, 17.625], [10.639, 8.561, 17.564], [11.871, 9.336, 19.628], [7.266, 10.886, 19.628], [12.096, 13.987, 19.628], [9.681, 12.437, 19.628], [7.492, 15.538, 19.628], [12.322, 18.639, 19.628], [9.907, 17.089, 19.628], [7.717, 20.19, 19.628], [9.456, 7.785, 19.628], [7.153, 8.56, 19.628], [9.568, 10.111, 19.628], [7.379, 13.212, 19.628], [11.984, 11.662, 19.628], [9.794, 14.763, 19.628], [7.605, 17.864, 19.628], [12.209, 16.313, 19.628], [10.02, 19.414, 19.628], [12.435, 20.965, 19.628], [5.946, 7.785, 21.62], [8.361, 9.336, 21.62], [6.171, 12.437, 21.62], [10.776, 10.886, 21.62], [8.586, 13.987, 21.62], [6.397, 17.088, 21.62], [11.002, 15.538, 21.62], [8.812, 18.639, 21.62], [11.227, 20.19, 21.62], [6.059, 10.111, 21.62], [8.474, 11.662, 21.62], [6.284, 14.763, 21.62], [10.889, 13.212, 21.62], [8.699, 16.313, 21.62], [6.51, 19.414, 21.62], [11.114, 17.864, 21.62], [8.925, 20.965, 21.62], [10.663, 8.56, 21.62]]}, "notes_on_the_results": {"warnings": ["The first layer has been pulled out of shape. For 1 of its 9 Co, the nearest atom of the film's other layers is 3.29 Å away, against 2.46 Å as it was laid. Parting the film just behind that layer wasn't calculated."]}, "run_times": ["search of a film's placings with PET-MAD (144 atoms): 107 s on 16 vCPUs (AMD EPYC).", "r²SCAN+rVV10 relaxation of a slab, 5 runs (72 to 144 atoms): 65 to 522 s each on 16 vCPUs (AMD EPYC)."]}